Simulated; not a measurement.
{"formula": "Fe2NiB", "space_group": "Pnma", "property": "magnetocrystalline anisotropy and orbital moments", "method": {"name": "r²SCAN with spin–orbit coupling, in the projected form, by second variation, summed by tetrahedra, without the spins' canting", "program": "dft", "known_error": "On 20 ferromagnetic metals in our tests, given their measured structures and orders, it had the measured easy direction for 16 and the anisotropy constant within a factor of two for 10, but another order can reverse its sign. r²SCAN has no unique form for spins that can tilt. On 60 random magnets with small cells, in the DFT code but with smearing, older PAW data and coarser k-meshes, the spin–orbit part in its multicollinear form, which we trust less, differed from the projected form's by a median of 21%, and had the other sign for 6."}, "notes": ["The anisotropy field is 2K/M, the magnetic hardness is √(K/μ₀M²), and the bound on the energy product is for a coercivity as large as that field.", "The anisotropy is for 0 K, and includes the dipolar energy. We haven't tested the orbital moments against measurements.", "The remaining notes are on the crystal's structure and ground state.", "A real form can lie above another if it is made at high pressure or temperature. DFT can also misrank two forms, as r²SCAN puts rutile above anatase, and hcp Co above bcc.", "r²SCAN puts the magnetic metals Cr, Fe and Co too low in energy beside many of their compounds, so one that has been made can seem unstable, most of all where that element is among its competing phases.", "r²SCAN can give a metal moments that are too large, or that the real one lacks, and can choose the wrong order."], "caution": "Some of these results are doubtful; see the notes after them.", "structure": {"cell": {"a": 5.316, "b": 6.586, "c": 4.466}, "sites": [["Fe", "8d", 0.1766, 0.0607, 0.1543], ["Ni", "4c", 0.0257, 0.25, 0.6296], ["B", "4c", 0.3733, 0.25, 0.4585]], "relaxed_in": "r²SCAN", "starting_structure": "a calculated one from the Materials Project"}, "values": {"anisotropy_constant_MJ_per_m3": 0.16, "anisotropy_energy_meV_per_magnetic_atom": 0.02, "easy_axis": "c", "hard_axis": "b", "direction_is_clear_of_the_k_point_error": true, "anisotropy_field_T": 0.26, "magnetic_hardness_parameter": 0.29, "bound_on_the_energy_product_kJ_per_m3": 270, "spin_magnetisation_T": 1.55, "orbital_moments_μB": {"spins along c": {"Fe": 0.044, "Ni": 0.034, "B": -0.002}, "spins along a": {"Fe": 0.046, "Ni": 0.028, "B": -0.001}}}, "ground_state": {"method": "r²SCAN", "program": "dft", "energy_above_hull_meV_per_atom": 72, "magnetic_order": "ferromagnetic"}, "notes_on_the_results": {"notes": ["Spin–orbit coupling is added to the collinear state by second variation. In r²SCAN the spin moments within atomic spheres are Fe 2.51, Ni 0.43, B −0.16 μB. The magnetic atoms are taken to be those of Fe.", "The easiest direction is c. Spins along a cost 0.0198 meV per magnetic atom more, and along b, the hardest, 0.0876. The barrier between the first two is K = 0.162 MJ/m³, to within about 0.016 from the k-points and how they are summed.", "In meV per magnetic atom, the energy along a less that along c is made of +0.0109 from spin–orbit coupling in second variation with smearing, +0.0029 from removing the smearing and +0.0060 from the dipolar fields between the atoms (without a sample's shape). Half the change in each element's spin–orbit energy is Fe −0.0343, Ni +0.0445, B +0.0000. That splits what two elements cause together equally between them, and would add up to the first part if second order were exact.", "Orbital moments are means over a site's atoms, projected on orthogonalised (Löwdin) atomic orbitals, in second variation, and positive where parallel to the atom's spin.", "The elements' parts nearly cancel, so second variation may be far off a self-consistent result.", "The dipolar part is summed over the spin density of the run without spin–orbit coupling. It leaves out each atom's field on itself, taking an atom to be all the points that lie nearest to it. With touching spheres as the atoms, it would be +0.0054 meV per magnetic atom, in place of +0.0060.", "In its projected form, r²SCAN sees the spin density only along the direction that is being tested, so a tilt of the spins away from that direction has no exchange field. Symmetry lets the spins cant when they lie along some of these directions. The projected form leaves out the energy of that canting, which can exceed the whole anisotropy, and reverse its sign.", "The finest k-mesh has 2,592 points. The directions' energies are summed on it by tetrahedra, which have no smearing but converge more slowly with the k-mesh. The density, the spin and orbital moments and the elements' shares have a Gaussian smearing of 0.1 eV. The PAW data and the cutoff, of 561 eV, are the defaults of the DFT code.", "The remaining notes are on the crystal's structure and ground state.", "Another structure of this formula, one from the Materials Project in space group I-4, lies 11 meV per atom below the crystal."]}, "run_times": {"this_property": ["r²SCAN single point (16 atoms, 324 k-points, spin-polarised): 69 s on 8 vCPUs (Intel Xeon).", "NumPy and SciPy, dipolar sum over the spin density: 13 s on 8 vCPUs (Intel Xeon).", "r²SCAN single point with force-theorem magnetic anisotropy, continued from the converged state (16 atoms, 324 k-points, 2,592-point k-mesh for the non-self-consistent bands, spin-polarised): 12 min on 8 vCPUs (Intel Xeon).", "Together these used 1.7 vCPU-hours."]}}